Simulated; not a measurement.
{"formula": "TaSe2", "space_group": "R3m", "property": "shifts of the vibrations at Γ with pressure", "method": {"name": "harmonic modes at Γ, from force constants by displacements in r²SCAN+rVV10, in cells with 2% less and more volume, with the shape and atoms relaxed, in the same magnetic order", "program": "The DFT code, with our own scripts for the modes and their slopes", "known_error": "In our only test on a metal, Sb, the slope was nearly twice the measured one, while in 14 insulators without moments, half of 62 measured slopes, all under 10 cm⁻¹ per GPa, were met within 0.4."}, "notes": ["A Grüneisen parameter is −d ln ν/d ln V, and a slope is that times the frequency over the bulk modulus, both at zero pressure and 0 K.", "Under 50 cm⁻¹ neither a Grüneisen parameter nor a slope counts as a value, since a small error in the forces can change them much.", "In our tests, two codes' Grüneisen parameters differed by up to 0.15 for lines above 170 cm⁻¹, and mostly by up to 0.4 for those from 90 to 150, and none under 90 was compared. For a line near 90 cm⁻¹ that pressure softens fast, they were −5.9 and −4.4.", "In our tests on 20 non-magnetic metals in r²SCAN, 1.5 times the k-points along each axis changed the highest line's Grüneisen parameter by 3% or less in 18, and by 10 and 14% in the other two.", "The magnetic order lowers the symmetry, and so splits some lines. Their means are given.", "The k-points can move a metal's low modes far: in our tests a denser mesh raised one by half in one metal, and made a large imaginary one real in another.", "The values leave out spin–orbit coupling."], "caution": "Some of these results are doubtful; see the notes after them.", "structure": {"cell": {"a": 3.469, "c": 38.142}, "sites": [["Ta", "3a", 0, 0, 0], ["Ta", "3a", 0, 0, 0.1662], ["Se", "3a", 0, 0, 0.2903], ["Se", "3a", 0, 0, 0.4561], ["Se", "3a", 0, 0, 0.543], ["Se", "3a", 0, 0, 0.7097]], "relaxed_in": "r²SCAN+rVV10", "starting_structure": "a calculated one from the Materials Project"}, "values": {"highest_mode_slope_cm-1_per_GPa": 3.1, "highest_mode_gruneisen_parameter": 0.42, "least_gruneisen_parameter_of_modes_from_50_cm-1": 0.19, "modes": [{"frequency_cm-1": 22, "symmetry": "E", "allowed_in": "Raman and infrared", "gruneisen_parameter": null, "slope_cm-1_per_GPa": null, "kinetic_energy_and_motion": "Ta 54%, Se 46%"}, {"frequency_cm-1": 40, "symmetry": "A1", "allowed_in": "Raman and infrared", "gruneisen_parameter": null, "slope_cm-1_per_GPa": null, "kinetic_energy_and_motion": "Ta 56%, Se 44%"}, {"frequency_cm-1": 141, "symmetry": "E", "allowed_in": "Raman and infrared", "gruneisen_parameter": 0.7, "slope_cm-1_per_GPa": 2.5, "kinetic_energy_and_motion": "Se 100%"}, {"frequency_cm-1": 149, "symmetry": "E", "allowed_in": "Raman and infrared", "gruneisen_parameter": 0.5, "slope_cm-1_per_GPa": 2.1, "kinetic_energy_and_motion": "Se 54%, Ta 46%; stretches Ta–Se"}, {"frequency_cm-1": 159, "symmetry": "E", "allowed_in": "Raman and infrared", "gruneisen_parameter": 0.3, "slope_cm-1_per_GPa": 1.4, "kinetic_energy_and_motion": "Se 100%"}, {"frequency_cm-1": 209, "symmetry": "E", "allowed_in": "Raman and infrared", "gruneisen_parameter": 0.49, "slope_cm-1_per_GPa": 2.8, "kinetic_energy_and_motion": "Se 54%, Ta 46%; stretches Ta–Se"}, {"frequency_cm-1": 227, "symmetry": "A1", "allowed_in": "Raman and infrared", "gruneisen_parameter": 0.19, "slope_cm-1_per_GPa": 1.2, "kinetic_energy_and_motion": "Se 100%"}, {"frequency_cm-1": 235, "symmetry": "A1", "allowed_in": "Raman and infrared", "gruneisen_parameter": 0.46, "slope_cm-1_per_GPa": 2.9, "kinetic_energy_and_motion": "Se 100%"}, {"frequency_cm-1": 262, "symmetry": "A1", "allowed_in": "Raman and infrared", "gruneisen_parameter": 0.31, "slope_cm-1_per_GPa": 2.2, "kinetic_energy_and_motion": "Se 54%, Ta 46%; stretches Ta–Se"}, {"frequency_cm-1": 272, "symmetry": "A1", "allowed_in": "Raman and infrared", "gruneisen_parameter": 0.42, "slope_cm-1_per_GPa": 3.1, "kinetic_energy_and_motion": "Se 56%, Ta 44%; stretches Ta–Se"}], "bulk_modulus_GPa": 37, "percent_change_of_axes_for_1_percent_of_volume": {"a": 0.14, "c": 0.72}}, "measured": ["Measured on TaSe2 (phase not stated): bulk modulus 44 GPa."], "ground_state": {"method": "r²SCAN+rVV10", "program": "dft", "energy_above_hull_meV_per_atom": 9, "magnetic_order": "ferromagnetic", "kind_of_order_is_decided_in_this_method": false}, "notes_on_the_results": {"notes": ["If it's really a metal, free electrons largely hide the infrared lines.", "A separate calculation of its harmonic spectrum, by frozen waves, found no imaginary mode at its own wavevectors.", "The remaining notes are on the crystal's structure and ground state.", "The crystal lies 9 meV per atom above another structure of this formula, a measured one (COD 2310532) in space group P6_3/mmc.", "The magnetic order is undecided, since a rougher run with opposed spins, which are slight within the atomic spheres, ended near or below parallel spins and wasn't followed up. DFT often gives a metal weak moments that the real one lacks, so this one's may not be real.", "The ground state leaves out spin–orbit coupling, which is strong on Ta, and can change or remove the moments, and with them the order and any gap."]}, "run_times": {"this_property": ["r²SCAN+rVV10 relaxation in a fixed cell, 7 runs (6 atoms, 720 k-points, spin-polarised): from 32 s to 2.2 min (both of those: 1 step) on 16 vCPUs, summing to 7.8 min.", "r²SCAN+rVV10 finite-difference Γ-point phonons with their ground state, 3 runs (6 atoms, 720 k-points, spin-polarised): 15 to 21 min each on 16 vCPUs (AMD EPYC), summing to 55 min.", "Together these used 17 vCPU-hours."]}}